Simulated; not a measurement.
{"formula": "KAl3(SO4)2(OH)6", "space_group": "R-3m", "property": "the elastic constants, and the bulk, shear and Young's moduli, in HSE06", "method": {"name": "small strains in HSE06, starting from the crystal as relaxed in HSE06", "program": "dft", "run_in": "HSE06", "as_run": ["The DFT code strained the relaxed crystal in HSE06. Its stresses are corrected for a coarse k-mesh by runs of r²SCAN."], "by_quantity": ["bulk modulus: HSE06, Hill's mean"], "in_general": "The crystal is relaxed in HSE06, with D3 dispersion if its ground state is in HSE06+D3 or has layers, chains or molecules, and strained slightly along each independent direction, in its magnetic order. Each cell's atoms are relaxed on a coarse k-mesh, and r²SCAN's change of stress on a fine one corrects for that, except in magnetic, correlated or nearly gapless insulators. The moduli are Hill's means at 0 K. The DFT code relaxes the crystal and each strained cell's atoms, and gives the stresses. Our own scripts combine them and fit the constants."}, "notes": ["The DFT code strained the relaxed crystal in HSE06. Its stresses are corrected for a coarse k-mesh by runs of r²SCAN."], "caution": "Some of these results are doubtful; see the notes after them.", "values": {"bulk_modulus_in_HSE06_in_GPa": 56, "shear_modulus_in_HSE06_in_GPa": 47, "Young's_modulus_in_HSE06_in_GPa": 109}, "structure": {"cell": {"a": 7, "c": 17.556}, "sites": [["K", "3a", 0, 0, 0], ["Al", "9d", 0.5, 0, 0.5], ["H", "18h", 0.1382, 0.8618, 0.554], ["S", "6c", 0, 0, 0.3007], ["O", "6c", 0, 0, 0.3832], ["O", "18h", 0.1146, 0.8854, 0.7285], ["O", "18h", 0.1263, 0.8737, 0.1404]], "relaxed_in": "HSE06", "starting_structure": "a measured one from the Crystallography Open Database"}, "notes_on_the_results": {"notes": ["Elastic constants in GPa (atoms relaxed under strains of about 1%, x along a and y in the plane of a and b): C₁₁ = 179, C₁₂ = 44.2, C₁₃ = 19.0, C₃₃ = 58.3, C₄₄ = 36.3, C₁₄ = 1.8.", "A polycrystal, by Hill's mean: bulk modulus 55.6 GPa, shear modulus 46.7 GPa, Young's modulus 109 GPa, Poisson's ratio 0.17. The crystal is so anisotropic that the mean is only a rough guide, since Reuss's and Voigt's bounds put the bulk modulus between 46.6 and 64.6 GPa.", "Held at the hybrid's lattice and not its own, and with its atoms relaxed, r²SCAN gives a bulk modulus of 55.8 GPa and a shear modulus of 47.3 GPa."]}, "run_times": {"this_calculation": ["r²SCAN relaxation in a fixed cell for the elastic constants, 5 runs (26 atoms, 108 k-points): from 8 s to 14 s (both of those: 6 steps) on 16 vCPUs (AMD EPYC), summing to 60 s.", "HSE06 relaxation in a fixed cell for the elastic constants, 4 runs (26 atoms, 16 k-points): from 12 s (4 steps) to 23 s (5 steps) on 16 vCPUs, summing to 65 s.", "r²SCAN single point for the elastic constants, 4 runs (26 atoms, 16 k-points): 5 to 6 s each on 4 vCPUs (AMD EPYC), summing to 22 s.", "r²SCAN single point for the elastic constants, 4 runs (26 atoms, 108 k-points): 5 to 7 s each on 16 vCPUs (AMD EPYC), summing to 22 s.", "Together these used 41 vCPU-minutes."]}}